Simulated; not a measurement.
{"formula": "GaSnS2", "space_group": "I4/mcm", "property": "relaxed structure and formation energy", "method": {"name": "r²SCAN", "program": "dft", "known_error": "On compounds other than oxides and halides in our tests, it missed measured formation enthalpies by 0.06 eV per atom and volumes by 1.6% on average. Its competing phases and elements may have used any of our builds. Put on one zero, their energies agreed within 0.13 meV per atom in nine of ten, but about one magnetic run in fifty ended in another state."}, "notes": ["A learned potential took the relaxation's first steps, and DFT finished it. No distortion of lower symmetry was looked for, except any that an order of spins or orbitals brings, so the crystal may be unstable against one.", "The values with spin–orbit coupling rest on a further run, with no atom moved. All the others leave it out.", "The hull is built from a list of measured and predicted phases of these elements, in the same method. Most of those were relaxed by a learned potential and then loosely by DFT, which in a few left the potential's cell as it was.", "The states at the Fermi level are averaged over about 0.1 eV.", "Our list of phases has no other structure of this formula, so none was compared."], "structure": {"cell": {"a": 7.84, "c": 6.265}, "sites": [["Ga", "4b", 0, 0.5, 0.25], ["Sn", "4c", 0, 0, 0], ["S", "8h", 0.1539, 0.6539, 0]], "relaxed_in": "r²SCAN", "before_relaxation": {"source": "a calculated one from the Alexandria database", "space_group": "I4/mcm", "cell": {"a": 7.864, "c": 6.32}, "sites": [["Ga", "4b", 0, 0.5, 0.25], ["Sn", "4c", 0, 0, 0], ["S", "8h", 0.1557, 0.6557, 0]]}}, "values": {"formation_energy_eV_per_atom": -0.53, "energy_above_hull_meV_per_atom": 116, "cohesive_energy_eV_per_atom": 3.53, "band_gap_eV": 0.0, "states_at_fermi_level_per_eV_per_atom": 0.26, "unenhanced_sommerfeld_coefficient_mJ_per_K2_per_mol_of_atoms": 0.61, "density_g_per_cm3": 4.36, "volume_Å3_per_atom": 24.07, "magnetic_order": "none", "formation_energy_with_spin_orbit_eV_per_atom": -0.527, "band_gap_with_spin_orbit_eV": 0.0, "states_at_fermi_level_with_spin_orbit_per_eV_per_atom": 0.27, "dimensions_of_bonding": 3, "is_polar": false, "nearest_neighbours_Å": {"Ga–S": 2.32, "Sn–S": 2.97}, "neighbours": {"Ga": "4 S at 2.32 Å [GaS₄ tetrahedron, angles 95 to 117°]", "Sn": "4 S at 2.97 Å and 2 Sn at 3.13 Å", "S": "2 Ga at 2.32 Å (85° apart) and 2 Sn at 2.97 Å"}, "shortest_distances_of_other_pairs_Å": {"Ga–Ga": 3.13}, "lowest_mixture_of_other_formulas": [{"formula": "Ga4SnS7", "space_group": "Pc", "share_of_atoms": 0.5, "formation_energy_eV_per_atom": -0.777}, {"formula": "Ga2Sn2S5", "space_group": "Pna2_1", "share_of_atoms": 0.375, "formation_energy_eV_per_atom": -0.686, "structure_is_from": "the Materials Project"}, {"formula": "Sn", "share_of_atoms": 0.125}], "energy_above_that_mixture_meV_per_atom": 116}, "notes_on_the_results": {"notes": ["Through its 4 S, Ga shares edges with 2 Ga, and corners with 8 Sn. Through its 4 S, Sn shares corners with 8 Ga and 4 Sn (Sn–S–Sn 138°).", "The formation energy is relative to α-Ga, grey Sn and orthorhombic S₈.", "No moments survive from a start with parallel spins.", "Its electrons could fill whole bands, but these overlap the next by at least 0.95 eV."]}, "run_times": {"relaxation_and_ground_state": ["The learned potential PET-MAD, first guess at the structure, which DFT may not use (8 atoms): 13 s on 4 vCPUs (AMD EPYC).", "r²SCAN single point, 3 runs (8 atoms): from 7 s (192 k-points, light settings) to 13 s (45 k-points, spin-polarised) on 4 vCPUs (AMD EPYC), summing to 29 s.", "r²SCAN relaxation (8 atoms, 192 k-points, 6 steps): 18 s on 4 vCPUs (AMD EPYC).", "r²SCAN relaxation (8 atoms, 8×8×8 k-mesh, 6 steps): 12 s on 16 vCPUs (AMD EPYC).", "r²SCAN single point with band energies (8 atoms, 256 k-points, bands at 146 k-points): 10 s on 16 vCPUs (AMD EPYC).", "r²SCAN single point with density of states (8 atoms, 5×5×5 k-mesh, 10×10×10 k-mesh for the density of states): 14 s on 4 vCPUs (AMD EPYC).", "r²SCAN+SOC single point with density of states (8 atoms, 5×5×5 k-mesh, 10×10×10 k-mesh for the density of states): 14 s on 16 vCPUs (AMD EPYC).", "Together these used 15 vCPU-minutes."]}}